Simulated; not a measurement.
{"formula": "CsHo(SeO4)2", "space_group": "P-3", "property": "effective masses", "method": {"name": "r²SCAN without spin–orbit coupling or phonons, as the bare bands' conductivity masses, averaged over each edge's carriers at 300 K", "program": "Our DFT code and BoltzTraP2 26.3.1"}, "notes": ["A carrier's mass is the harmonic mean over directions.", "The distance to the next band is the least at one k-point, among the states within 0.1 eV of the edge.", "Real 4f levels, which are left out, can lie within the gap, and then take the place of a band edge.", "Coordinates of k are in the reciprocal axes of the conventional cell.", "The remaining notes are on the crystal's structure and ground state.", "Ho is calculated as trivalent, with its 4f electrons held in the core, so their moment and levels are left out. Its PAW file is pslibrary's, regenerated with an added f projector that was set by agreement with VASP.", "The gap in r²SCAN is usually too narrow, but the 4f levels that are left out, above all Pr's and Tb's, can really lie inside a wide gap, and make the real one narrower still."], "caution": "Some of these results are doubtful; see the notes after them.", "values": {"electron_mass_mₑ": 0.63, "electron_masses_by_direction_mₑ": {"in the ab plane": 0.59, "along c": 0.72}, "electron_density_of_states_mass_mₑ": 0.61, "effective_density_of_conduction_states_at_300_K_per_cm3": 1.2e+19, "conduction_bottom_at": "Γ", "distance_to_the_next_conduction_band_eV": 1.14, "hole_mass_mₑ": 9.8, "hole_masses_by_direction_mₑ": {"in the ab plane": 8.1, "along c": 16}, "hole_density_of_states_mass_mₑ": 17, "effective_density_of_valence_states_at_300_K_per_cm3": 1.7e+21, "valence_top_at": "near k = (0.12, −0.06, 0.26)", "distance_to_the_next_valence_band_eV": 0.0}, "structure": {"cell": {"a": 5.437, "c": 8.936}, "sites": [["Cs", "1a", 0, 0, 0], ["Ho", "1b", 0, 0, 0.5], ["Se", "2d", "1/3", "2/3", 0.2844], ["O", "2d", "1/3", "2/3", 0.1036], ["O", "6g", 0.0815, 0.3582, 0.3489]], "relaxed_in": "r²SCAN", "starting_structure": "a calculated one from the Alexandria database"}, "ground_state": {"method": "r²SCAN", "program": "our DFT code", "energy_above_hull_meV_per_atom": 0, "magnetic_order_without_4f_moments": "none"}, "notes_on_the_results": {"notes": ["The valence band comes within 0.02 eV of its top at Γ too."], "on_the_method": {"known_error": "We have no test on bands as narrow as its holes', whose masses depend strongly on the functional, and whose real carriers often hop as small polarons."}}, "run_times": {"this_property": ["Our DFT code, r²SCAN single point with band energies, 2 runs (12 atoms, 48 k-points): 8 s (bands at 1 k-point) and 15 s (bands at 52 k-points) on 4 vCPUs (Intel Xeon).", "Our DFT code, r²SCAN single point with band energies, 4 runs (12 atoms, 48 k-points): from 7 s (bands at 118 k-points) to 41 s (bands at 320 k-points) on 16 vCPUs (Intel Xeon), summing to 85 s.", "BoltzTraP2, band interpolation and Boltzmann transport (12 atoms, 6 bands, 414 irreducible k-points): 9 s on 4 vCPUs (AMD EPYC).", "Together these used 25 vCPU-minutes."]}}